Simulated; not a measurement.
{"formula": "RbFeSe2", "space_group": "C2/c", "property": "magnetocrystalline anisotropy and orbital moments", "method": {"name": "r²SCAN with spin–orbit coupling, in the projected form, by second variation", "program": "dft", "known_error": "On insulators with first-row d³ or high-spin d⁵ ions in our tests, it missed the measured anisotropy by up to 0.35 meV per magnetic atom. On eight of those in the DFT code, second variation missed by up to 0.13 meV, which was half of that crystal's measured value, and gave the wrong sign for one with a tiny anisotropy. r²SCAN has no unique form for spins that can tilt. On 60 random magnets with small cells, in the DFT code but with older PAW data and coarser k-meshes, the spin–orbit part in its multicollinear form, which we trust less, differed from the projected form's by a median of 21%, and had the other sign for 6. In the projected form, second variation came within 10% of self-consistent runs for 56 of the 58 of those that had both."}, "notes": ["The anisotropy is for 0 K, and includes the dipolar energy. We haven't tested the orbital moments against measurements.", "The remaining notes are on the crystal's structure and ground state.", "Without a U, the gap in r²SCAN+rVV10 of a compound with moments on an open d shell can be several times too narrow.", "r²SCAN+rVV10 can choose the wrong magnetic order, or give one to a crystal that really has none."], "values": {"anisotropy_constant_MJ_per_m3": 0.063, "anisotropy_energy_meV_per_magnetic_atom": 0.045, "easy_axis": "b", "hard_axis": "c", "direction_is_clear_of_the_known_error": false, "orbital_moments_μB": {"spins along b": {"Fe": 0.068}, "spins along [201]": {"Fe": 0.067}}}, "structure": {"cell": {"a": 7.384, "b": 11.986, "c": 5.688, "beta": 112.84}, "sites": [["Rb", "4e", 0, 0.141, 0.25], ["Fe", "4e", 0, 0.5025, 0.25], ["Se", "8f", 0.1962, 0.3893, 0.1027]], "relaxed_in": "r²SCAN+rVV10", "starting_structure": "a calculated one from the Materials Project"}, "ground_state": {"method": "r²SCAN+rVV10", "program": "dft", "energy_above_hull_meV_per_atom": 0, "magnetic_order": "antiferromagnetic"}, "notes_on_the_results": {"notes": ["In the calculated order, spins are opposed in all of the Fe–Fe pairs at 2.84 Å. The real crystal's pattern can be another.", "Spin–orbit coupling is added to the collinear state by second variation. In r²SCAN the spin moments within atomic spheres are Fe ±3.34 μB. Without spin–orbit coupling, and on a rough k-mesh, the gap is about 1.3 eV.", "The easiest direction comes out as b. Spins along [201] cost 0.045 meV per magnetic atom more, and along c, the hardest, 0.281. The barrier between the first two is K = 0.063 MJ/m³, to within about 0.028 from the k-points and their smearing. K is less than semilocal functionals usually miss by in an insulator, so which direction is easier isn't settled.", "In meV per magnetic atom, the energy along [201] less that along b is made of +0.045 from spin–orbit coupling in second variation and +0.000 from the dipolar fields between the atoms (without a sample's shape). Half the change in each element's spin–orbit energy is Rb +0.000, Fe +0.026, Se +0.018. That splits what two elements cause together equally between them, and would add up to the first part if second order were exact.", "Orbital moments are means over a site's atoms, projected on orthogonalised (Löwdin) atomic orbitals, in second variation, and positive where parallel to the atom's spin.", "The dipolar part is summed over the spin density of the run without spin–orbit coupling. It leaves out each atom's field on itself, taking an atom to be all the points that lie nearest to it. With touching spheres as the atoms, it would be +0.001 meV per magnetic atom, in place of +0.000.", "In its projected form, r²SCAN sees the spin density only along the direction that is being tested, so a tilt of the spins away from that direction has no exchange field.", "The finest k-mesh has 360 points, with a smearing of 0.05 eV. The directions are compared by their free energies at that smearing. The PAW data and the cutoff, of 561 eV, are the defaults of the DFT code."]}, "run_times": {"this_property": ["r²SCAN single point (8 atoms, 45 k-points, spin-polarised): 39 s on 4 vCPUs (Intel Xeon).", "NumPy and SciPy, dipolar sum over the spin density: 13 s on 4 vCPUs (Intel Xeon).", "r²SCAN single point with force-theorem magnetic anisotropy, continued from the converged state (8 atoms, 45 k-points, 360-point k-mesh for the non-self-consistent bands, spin-polarised): 7.1 min on 4 vCPUs (Intel Xeon).", "Together these used 32 vCPU-minutes."]}}